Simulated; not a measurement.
{"formula": "TaCu5Au4", "space_group": "P4/mmm", "property": "Mössbauer parameters", "of": {"nucleus": "197Au"}, "method": {"name": "r²SCAN", "program": "dft", "known_error": "Those of linear gold(I) were 11 to 38% too small, and those of square-planar gold(III) up to 1.9 mm/s off, most of all where the measured one is near zero."}, "notes": ["Spin–orbit coupling is left out, which can move the gradients at and beside Ta and Au. In our tests it moved some heavy elements' by next to nothing, and Bi's in Bi₂Se₃ by over half."], "structure": {"cell": {"a": 3.166, "c": 14.482}, "sites": [["Ta", "1a", 0, 0, 0], ["Cu", "1d", 0.5, 0.5, 0.5], ["Cu", "2h", 0.5, 0.5, 0.1022], ["Cu", "2h", 0.5, 0.5, 0.3011], ["Au", "2g", 0, 0, 0.1997], ["Au", "2g", 0, 0, 0.4001]], "relaxed_in": "r²SCAN", "starting_structure": "a calculated one from the Alexandria database"}, "values": {"sites": {"Au1": {"isomer_shift_mm_per_s": null, "quadrupole_splitting_mm_per_s": -0.75, "Vzz_1e21_V_per_m2": -7.03, "asymmetry": 0, "Vzz_axis": "along c (along its bonds to Au and Ta)"}, "Au2": {"isomer_shift_mm_per_s": null, "quadrupole_splitting_mm_per_s": -0.76, "Vzz_1e21_V_per_m2": -7.19, "asymmetry": 0, "Vzz_axis": "along c (towards a neighbouring Au)"}}}, "ground_state": {"method": "r²SCAN", "program": "dft", "energy_above_hull_meV_per_atom": 61, "magnetic_order": "none"}, "notes_on_the_results": {"notes": ["The parameters are for atoms at rest. Velocities are for the γ ray of 77.3 keV. The splitting has the sign of eQVzz, for the ground level's tabulated quadrupole moment Q of +547 mb (Stone, IAEA, INDC(NDS)-0833, 2021). A site's number counts its element's sites in the structure's order.", "At Au1 the isomer shift comes out as +2.18 mm/s.", "At Au2 the isomer shift comes out as +1.57 mm/s.", "By Löwdin's projections in the DFT code, Au1's d orbitals hold 9.72 electrons, and dxy + dx²−y² − (dxz + dyz)/2 − dz² is +0.07, with z along the axis of Vzz; Au2's d orbitals hold 9.76 electrons, and dxy + dx²−y² − (dxz + dyz)/2 − dz² is +0.02, with z along the axis of Vzz. These counts move charge from anions to cations, so they compare only between sites with like neighbours, and to about 0.03 electron. A positive imbalance makes Vzz more positive, but uneven p orbitals, which aren't counted, often outweigh it.", "The isomer shift is against a source in Pt, from the density at the nucleus by a straight line that is fitted to the measured shifts of 12 sites. It misses those by nearly a fifth of their range, so the shift isn't given as a value."]}, "run_times": {"this_property": ["r²SCAN single point with electric field gradients (10 atoms, 2,592 k-points): 1.8 min on 4 vCPUs (Intel Xeon).", "r²SCAN single point with electric field gradients on a coarser k-mesh as a check (10 atoms, 1,176 k-points): 2.3 min on 4 vCPUs (Intel Xeon).", "r²SCAN single point (10 atoms, 676 k-points): 63 s on 4 vCPUs (Intel Xeon).", "Together these used 20 vCPU-minutes."]}}